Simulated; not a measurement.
{"formula": "YAu4Zn6", "space_group": "P-6m2", "property": "plasma frequency and Fermi velocity", "method": {"name": "r²SCAN", "program": "The DFT code and BoltzTraP2 26.3.1", "known_error": "In our tests on 28 metals, its plasma frequencies missed the measured ones by 13% in the median and were mostly too high, most of all in the magnets Fe and FeSn, at 1.7 and 2.6 times the measured."}, "notes": ["BoltzTraP2 interpolated the bands from 1495 irreducible k-points. The sums over the Fermi surface are at 300 K, without spin–orbit coupling. The plasma frequency is Drude's, unscreened. All electrons are taken to have one mean free path λ, which isn't calculated. Correlations that make electrons heavier are left out."], "structure": {"cell": {"a": 7.362, "c": 4.1}, "sites": [["Y", "1a", 0, 0, 0], ["Au", "1c", "1/3", "2/3", 0], ["Au", "3k", 0.8061, 0.1939, 0.5], ["Zn", "3j", 0.5381, 0.4619, 0], ["Zn", "3k", 0.2046, 0.7954, 0.5]], "relaxed_in": "r²SCAN", "starting_structure": "a calculated one from the Alexandria database"}, "values": {"plasma_frequency_eV": 5.64, "rms_fermi_velocity_1e5_m_per_s": 7.62, "resistivity_times_mean_free_path_1e-16_ohm_m2": 12.5, "lowest_plasma_frequency_eV": 4.79, "highest_plasma_frequency_eV": 7.04, "resistivity_times_mean_free_path_along_best_axis_1e-16_ohm_m2": 8.59, "resistivity_times_mean_free_path_along_worst_axis_1e-16_ohm_m2": 16.2}, "ground_state": {"method": "r²SCAN", "program": "dft", "energy_above_hull_meV_per_atom": 14, "magnetic_order": "none"}, "notes_on_the_results": {"notes": ["The plasma frequency is 4.79 eV in the ab plane and 7.04 along c, with a root mean square of 5.64. On their own k-mesh, these sums have 0.37 states per eV and atom at the Fermi level.", "The resistivity times λ is 16.2 × 10⁻¹⁶ Ω m² in the ab plane and 8.59 along c, with a harmonic mean of 12.5."]}, "run_times": {"this_property": ["r²SCAN single point with band energies (11 atoms, 270 k-points, bands at 48 k-points): 33 s on 4 vCPUs (AMD EPYC).", "r²SCAN single point with band energies, 9 runs (11 atoms, 270 k-points): from 16 s (bands at 108 k-points) to 42 s (bands at 320 k-points) on 16 vCPUs (AMD EPYC), summing to 4.9 min.", "BoltzTraP2, band interpolation and Boltzmann transport, 5 runs (11 atoms, 7 bands): from 14 s (252 irreducible k-points) to 30 s (1,495 irreducible k-points) on 4 vCPUs (AMD EPYC), summing to 89 s.", "Together these used 87 vCPU-minutes."]}}